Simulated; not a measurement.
{"formula": "K4CuMg3F12", "space_group": "I4/mmm", "property": "relaxed structure and formation energy", "method": {"name": "r²SCAN+U (U = 3 eV on Cu)", "program": "dft", "known_error": "On oxides, oxysalts and halides of mono- and divalent Cu in our tests, each left out of the fit of its elements' energies, it missed measured formation enthalpies by 0.02 eV per atom on average. Its competing phases and elements may have used any of our builds. Put on one zero, their energies agreed within 0.13 meV per atom in nine of ten, but about one magnetic run in fifty ended in another state."}, "notes": ["A learned potential took the relaxation's first steps, and DFT finished it. No distortion of lower symmetry was looked for, except any that an order of spins or orbitals brings, so the crystal may be unstable against one.", "The hull is built from a list of measured and predicted phases of these elements, in the same method. Most of those were relaxed by a learned potential and then loosely by DFT, which in a few left the potential's cell as it was.", "The energies of the metals with a U, and of O₂, F₂ and Cl₂, each have a shift that is fitted to measured formation enthalpies.", "A label such as Mg1 counts that element's sites, in the structure's order.", "The formation energy is relative to bcc K, Cu's fitted energy, hcp Mg and F₂'s fitted energy.", "Our list of phases has no other structure of this formula, so none was compared.", "In our tests on five chlorides and bromides, the gap in r²SCAN with a U was up to 1.5 eV too narrow. We have tested no fluoride, whose gap may be several eV too narrow.", "r²SCAN+U can choose the wrong magnetic order, or give one to a crystal that really has none.", "With a U, an order of the d orbitals can distort a crystal far more than it really does."], "caution": "Some of these results are doubtful; see the notes after them.", "structure": {"cell": {"a": 8.047, "c": 7.875}, "sites": [["K", "8f", 0.25, 0.25, 0.25], ["Cu", "2a", 0, 0, 0], ["Mg", "2b", 0, 0, 0.5], ["Mg", "4c", 0, 0.5, 0], ["F", "4d", 0, 0.5, 0.25], ["F", "4e", 0, 0, 0.244], ["F", "8i", 0.2566, 0, 0], ["F", "8j", 0.2526, 0.5, 0]], "relaxed_in": "r²SCAN+U (U = 3 eV on Cu)", "before_relaxation": {"source": "a calculated one from the Alexandria database", "space_group": "Im-3m", "cell": {"a": 8.122}, "sites": [["K", "8c", 0.25, 0.25, 0.25], ["Cu", "2a", 0, 0, 0], ["Mg", "6b", 0, 0.5, 0.5], ["F", "12d", 0.25, 0, 0.5], ["F", "12e", 0.2527, 0, 0]]}}, "values": {"formation_energy_eV_per_atom": -3.288, "energy_above_hull_meV_per_atom": 9, "band_gap_eV": 2.86, "density_g_per_cm3": 3.39, "volume_Å3_per_atom": 12.75, "magnetic_order": "ferromagnetic", "kind_of_order_is_decided_in_this_method": false, "net_moment_μB_per_formula_unit": 1.0, "dimensions_of_bonding": 3, "is_polar": false, "nearest_neighbours_Å": {"Cu–F": 1.92, "Mg–F": 1.96, "K–F": 2.81}, "neighbours": {"K": "12 F (4 at 2.81, 4 at 2.82 and 4 at 2.85 Å) [KF₁₂ cuboctahedron]", "Cu": "6 F (2 at 1.92 and 4 at 2.06 Å) [CuF₆ octahedron]", "Mg1 and Mg2": "6 F at 1.96 to 2.03 Å [MgF₆ octahedron]", "F1 and F4": "2 Mg at 1.97 to 2.03 Å (180° apart) and 4 K at 2.81 to 2.85 Å", "F2 and F3": "1 Cu at 1.92 to 2.06 Å, 1 Mg at 1.96 to 2.02 Å and 4 K at 2.82 to 2.85 Å"}, "shortest_distances_of_other_pairs_Å": {"K–Cu": 3.46, "K–Mg": 3.46, "K–K": 3.94, "Cu–Mg": 3.94, "Mg–Mg": 3.94}, "lowest_mixture_of_other_formulas": [{"formula": "KMgF3", "space_group": "Pm-3m", "share_of_atoms": 0.75, "formation_energy_eV_per_atom": -3.59, "structure_is_from": "the Materials Project"}, {"formula": "KCuF3", "space_group": "I4/mcm", "share_of_atoms": 0.25, "formation_energy_eV_per_atom": -2.417, "structure_is_from": "the Materials Project"}], "energy_above_that_mixture_meV_per_atom": 9}, "notes_on_the_results": {"notes": ["The lowest orders that were compared lie within 1 meV per magnetic atom of each other, so in this method the crystal would order only below about 10 K, if at all, unless other pairs of spins couple more strongly.", "The crystal's relaxation began in space group Im-3m with 20 atoms in the primitive cell, and didn't keep that symmetry.", "Through its 6 F, Cu shares corners with 6 Mg. Through its 6 F, each Mg shares corners with 2 Cu and 4 Mg (Mg–F–Mg 180°). That count leaves out K.", "The magnetic order is undecided, since the lowest states are too close to rank with confidence.", "Occupations of the d shells' natural orbitals, out of 1 for each spin, with U = 3 eV on Cu: Cu, majority 1.00 × 3, 0.99 × 2 and minority 1.00 × 4, 0.17.", "The electrons with a U may settle in several states, and this is the lowest that a search found in this cell. The orbitals with a U have less symmetry than the starting structure, and the atoms were free to follow.", "Whether the band gap is direct is left open, since the calculated cell is nearly 4 copies of a smaller one, whose bands it folds together."]}, "run_times": {"relaxation_and_ground_state": ["The learned potential PET-MAD, first guess at the structure, which DFT may not use (20 atoms): 13 s on 4 vCPUs (AMD EPYC).", "r²SCAN+U single point (20 atoms, 32 k-points, spin-polarised): 53 s on 4 vCPUs (Intel Xeon).", "r²SCAN+U search for the lowest filling of the orbitals, 3 runs (20 atoms, spin-polarised, light settings): from 25 s (16 k-points) to 1.8 min (3×3×3 k-mesh) on 4 vCPUs (Intel Xeon), summing to 3.1 min.", "r²SCAN+U single point, 12 runs: from 11 s (20 atoms, 32 k-points, light settings) to 41 s (40 atoms, 16 k-points, spin-polarised, light settings) on 4 vCPUs (Intel Xeon), summing to 4.7 min.", "r²SCAN+U single point, 2 runs (40 atoms, spin-polarised): 14 s (16 k-points, light settings) and 31 s (108 k-points) on 16 vCPUs (Intel Xeon).", "r²SCAN+U relaxation (20 atoms, 32 k-points, spin-polarised, 6 steps): 47 s on 4 vCPUs (Intel Xeon).", "r²SCAN+U relaxation, 4 runs (20 atoms, spin-polarised): from 12 s (32 k-points, 7 steps) to 24 s (32 k-points, 5 steps) on 16 vCPUs (Intel Xeon), summing to 71 s.", "r²SCAN+U single point with band energies, 2 runs (20 atoms, 6×6×6 k-mesh, spin-polarised): 21 s (bands at 17 k-points) and 31 s (bands at 35 k-points) on 16 vCPUs (Intel Xeon).", "Together these used 83 vCPU-minutes."]}}